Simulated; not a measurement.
{"formula": "LaSiO3F", "space_group": "P-62c", "property": "Seebeck coefficient against doping and temperature", "of": {"carriers": "holes"}, "method": {"name": "Boltzmann equation at a constant relaxation time, on HSE06's bands with spin–orbit coupling, as our own script fitted them to its levels and r²SCAN's", "program": "The DFT code and BoltzTraP2 26.3.1", "known_error": "In our only tests with gaps over 1 eV in r²SCAN, on three oxides and TiCoSb, whose gaps reach 2.2 eV, it fell short of all 14 measured coefficients, typically by a third."}, "notes": ["BoltzTraP2 interpolated the bands from 70 k-points that symmetry leaves distinct, and misses further points near the edges by about 1 meV.", "Each mass is that of one parabolic band with as many holes and the same conductivity or Seebeck coefficient.", "While one sign of carrier conducts, the coefficient depends on how the relaxation time changes with energy, and not on its length. The second set of values has scattering in proportion to the density of states, which in doped crystals missed measurements by more, nearly always falling short, and sometimes had the wrong sign.", "Doping only moves the Fermi level in the static crystal's bands, which is crude at 10²¹ per cm³. Phonon drag and polarons are left out, and whether the crystal can be so doped or so heated isn't calculated.", "The remaining notes are on the crystal's structure and ground state.", "The gap in r²SCAN is typically 20 to 30% too narrow, by our tests."], "caution": "Some of these results are doubtful; see the notes after them.", "structure": {"cell": {"a": 7.082, "c": 10.892}, "sites": [["La", "6g", 0.3558, 0, 0], ["Si", "6h", 0.0468, 0.7751, 0.25], ["O", "6h", 0.2351, 0.0414, 0.25], ["O", "12i", 0.0772, 0.6815, 0.1232], ["F", "2a", 0, 0, 0], ["F", "4f", "1/3", "2/3", 0.5749]], "relaxed_in": "r²SCAN", "starting_structure": "a measured one from the Crystallography Open Database"}, "values": {"net_doping_per_cm3": [1e+18, 1e+19, 1e+20, 1e+21], "seebeck_coefficient_microvolt_per_K": {"300 K": [689, 491, 295, 118], "600 K": [765, 566, 369, 175], "900 K": [793, 594, 396, 196]}, "seebeck_coefficient_with_scattering_by_density_of_states_microvolt_per_K": {"300 K": [640, 443, 251, 92], "600 K": [733, 535, 338, 151], "900 K": [771, 572, 374, 178]}, "seebeck_coefficient_by_axis_microvolt_per_K": {"a": {"300 K": [633, 435, 238, 60], "600 K": [714, 516, 319, 136], "900 K": [773, 575, 377, 191]}, "c": {"300 K": [699, 501, 304, 123], "600 K": [770, 572, 374, 178], "900 K": [794, 596, 397, 197]}}, "conductivity_over_relaxation_time_1e18_per_ohm_m_s": {"300 K": [0.011, 0.11, 1.1, 9.9], "600 K": [0.0096, 0.096, 0.96, 9.0], "900 K": [0.0082, 0.082, 0.81, 7.7]}, "conductivity_over_relaxation_time_by_axis_1e18_per_ohm_m_s": {"a": {"300 K": [0.0025, 0.025, 0.23, 1.3], "600 K": [0.0013, 0.013, 0.13, 0.96], "900 K": [0.00095, 0.0095, 0.093, 0.8]}, "c": {"300 K": [0.029, 0.29, 2.9, 27], "600 K": [0.026, 0.26, 2.6, 25], "900 K": [0.023, 0.23, 2.3, 21]}}, "fermi_level_below_the_valence_band_top_eV": {"300 K": [-0.15, -0.09, -0.02, 0.06], "600 K": [-0.35, -0.23, -0.11, 0.03], "900 K": [-0.56, -0.39, -0.21, -0.01]}, "conductivity_mass_in_electron_masses": {"300 K": [2.5, 2.5, 2.5, 2.9], "600 K": [2.9, 2.9, 2.9, 3.1], "900 K": [3.4, 3.4, 3.5, 3.7]}, "seebeck_mass_in_electron_masses": {"300 K": [4.6, 4.6, 4.6, 4.4], "600 K": [4.1, 4.1, 4.1, 3.9], "900 K": [3.4, 3.4, 3.4, 3.1]}, "highest_power_factor_over_relaxation_time_1e10_W_per_m_K2_s": {"300 K": 14, "600 K": 28, "900 K": 30}, "doping_at_that_power_factor_per_cm3": {"300 K": 6e+20, "600 K": 1e+21, "900 K": 1e+21}, "seebeck_coefficient_at_that_power_factor_microvolt_per_K": {"300 K": 157, "600 K": 175, "900 K": 196}, "gap_of_these_bands_eV": 7.34}, "ground_state": {"method": "r²SCAN", "program": "dft", "energy_above_hull_meV_per_atom": 0, "magnetic_order": "none"}, "notes_on_the_results": {"notes": ["The bands are r²SCAN's, corrected by a fit to HSE06's own levels at 48 k-points. Near the edges the fit misses a point that is left out of it by about 15 meV, on average.", "The bands have a gap of 7.34 eV, against a gap of 5.42 eV in r²SCAN with spin–orbit coupling. HSE06 places f bands only roughly, so these results would be unreliable if the narrow f bands of La lay near a band edge, which this calculation doesn't tell.", "Within 0.3 eV of their top, the valence bands have maxima at K (2 valleys), at Γ (one valley, 0.10 eV lower) and at K (2 valleys, in one spin–orbit branch, 0.23 eV lower). Near the conduction band's bottom the fit misses one of HSE06's own levels by 29 meV. Valleys with a barrier of under 15 meV between them count as one. Where the coupling parts the spins, a valley that is named for a point may lie beside it.", "The values without an axis are for grains of all orientations side by side. It can conduct under 5% as well in the plane of a and b as it does at best, so the coefficient there is of little use.", "The highest power factor is sought among the dopings of 10¹⁷ to 10²¹ per cm³ that give the coefficient the carriers' own sign, and leave the Fermi level within 0.5 eV of the gap. At 600 and 900 K it is still rising at one of those limits."]}, "run_times": {"this_property": ["r²SCAN+SOC single point with band energies, 5 runs (36 atoms, 48 k-points): from 30 s (bands at 1 k-point) to 1.7 min (bands at 44 k-points) on 16 vCPUs (AMD EPYC), summing to 5.3 min.", "Gaussian-process model of a hybrid's correction to the bands, 4 runs: 2 to 3 s each on 4 vCPUs (AMD EPYC), summing to 9 s.", "HSE06+SOC single point with band energies, 7 runs (36 atoms, 18 k-points, bands at 6 k-points, light settings): 11 to 14 min each on 16 vCPUs (AMD EPYC), summing to 87 min.", "BoltzTraP2, band interpolation and Boltzmann transport (36 atoms, 100 bands, 70 irreducible k-points): 13 s on 4 vCPUs (AMD EPYC).", "BoltzTraP2, band interpolation and search for valleys (36 atoms, 100 bands, 70 irreducible k-points): 2 s on 4 vCPUs (AMD EPYC).", "Together these used 25 vCPU-hours."]}}